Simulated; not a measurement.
{"formula": "Y3Al5O12", "space_group": "Ia-3d", "property": "the electronic and static permittivities, Born charges and optical vibrations at Γ", "method": {"name": "the dielectric response, starting from the crystal as relaxed in RPBE", "program": "our DFT code", "run_in": "RPBE", "as_run": ["Our DFT code calculated the response to a field and the vibrations at Γ by perturbation theory in RPBE, for the relaxed crystal."], "by_quantity": ["birefringence: RPBE, of the electrons alone, at long wavelengths; in size", "refractive index: RPBE, of the electrons alone, at long wavelengths"], "in_general": "Perturbation theory gives the electronic permittivity and, except in most magnets, the Born charges. Where it can't take the ground state's functional, another stands in. Harmonic vibrations give the ions' part. Against measurements, r²SCAN's electronic permittivity was typically 5% off (HSE06's 2%), at worst 31% high or 66% low, and the top frequency 3%. Across 120 crystals, r²SCAN's static permittivity was typically 4% off below 20, and 21% above. Our DFT code gives the electrons' response and force constants. A repeat uses VASP. Our own scripts take slopes where runs give only forces or Berry phases, impose symmetry and sum rules, find the modes, and apply Gonze and Lee's formulas."}, "notes": ["Our DFT code calculated the response to a field and the vibrations at Γ by perturbation theory in RPBE, for the relaxed crystal."], "structure": {"cell": {"a": 12.21}, "sites": [["Y", "24c", 0.125, 0, 0.25], ["Al", "16a", 0, 0, 0], ["Al", "24d", 0.375, 0, 0.25], ["O", "96h", 0.03, 0.0498, 0.6494]], "relaxed_in": "RPBE", "starting_structure": "a measured one from the Crystallography Open Database"}, "values": {"electronic_permittivity": 3.62, "static_permittivity": 13.4, "refractive_index": 1.902, "birefringence": 0, "lowest_optical_vibration_at_Γ_in_cm⁻¹": 105, "highest_vibration_at_Γ_without_the_longitudinal_shift_in_cm⁻¹": 814, "highest_vibration_at_Γ_with_the_longitudinal_shift_in_cm⁻¹": 814}, "notes_on_the_results": {"notes": ["Electronic permittivity ε∞, with the ions held: 3.62. Well below the gap and above the vibrations, the mean gives a refractive index of 1.902.", "Born charges in e, as means over directions: Y +3.69, Al1 +3.05 (principal values +2.87, +2.87 and +3.41), Al2 +2.68 (principal values +2.49, +2.49 and +3.07), O −2.10 (principal values −2.29, −2.10 and −1.92).", "Static permittivity, with the ions free and the cell held: 13.4. Of the 9.76 that the ions add to the mean, 2.77 comes from the vibration at 139 cm⁻¹ (kinetic energy 56% Y, 24% O and 20% Al), 1.18 from that at 419 cm⁻¹ (73% Al and 25% O) and 1.14 from that at 400 cm⁻¹ (60% O and 39% Al). The lowest vibration that adds 0.1 or more is at 105 cm⁻¹ (85% Y), and adds 0.28. The polar vibrations' mean frequency, weighted by what each adds and taken over inverse squares, is 205 cm⁻¹.", "Optical vibrations at Γ, without the longitudinal shift, run from 105 to 814 cm⁻¹, and number 237. The lowest one's kinetic energy is 85% Y, and the highest one's 58% O and 42% Al. With the field that a long polar wave brings, the polar vibrations reach 802 cm⁻¹ at most, so the highest frequency is still the 814 of one that isn't polar."]}, "run_times": {"this_calculation": ["Our DFT code, RPBE DFPT Γ-point phonons, permittivity and Born charges with their ground state (80 atoms, 3×3×3 k-mesh, further k-points of its own for the field's response): 10 min on 16 vCPUs (Intel Xeon)."]}}